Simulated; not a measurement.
{"formula": "NaCaB5O6(OH)6·5H2O", "space_group": "P-1", "property": "relaxed structure and ground state", "method": {"name": "BLYP", "program": "dft", "in_general": "The crystal is relaxed with density functional theory in a plane-wave PAW code, using BLYP, a GGA functional, with spin. DFT starts from a learned potential's guess (PET-MAD or PET-OMat) where that lies near the starting structure, and from the starting structure too where the guess goes far. A few collinear magnetic orders are tried wherever a moment survives, and the relaxation keeps the starting symmetry unless such an order lowers it. All this is at 0 K, for perfectly ordered crystals, without zero-point energy, spin–orbit coupling, a Hubbard U or long-range dispersion forces."}, "values": {"volume_Å3_per_atom": 9.12, "density_g_per_cm3": 1.84, "formation_energy_eV_per_atom": -1.637, "band_gap_eV": 4.94, "least_direct_gap_eV": 4.95, "magnetic_order": "none"}, "structure": {"cell": {"a": 6.812, "b": 9.009, "c": 13.159, "alpha": 105.06, "beta": 90.12, "gamma": 109.84}, "sites": [["Na", "2i", 0.2432, 0.4714, 0.0009], ["Ca", "2i", 0.3034, 0.141, 0.5234], ["H", "2i", 0.0324, 0.7876, 0.5503], ["H", "2i", 0.0895, 0.5736, 0.8391], ["H", "2i", 0.0833, 0.0784, 0.707], ["H", "2i", 0.1021, 0.0978, 0.9198], ["H", "2i", 0.1256, 0.1488, 0.1121], ["H", "2i", 0.1167, 0.389, 0.3202], ["H", "2i", 0.1454, 0.8209, 0.8184], ["H", "2i", 0.19, 0.4268, 0.6299], ["H", "2i", 0.3075, 0.0695, 0.7248], ["H", "2i", 0.3359, 0.1892, 0.9708], ["H", "2i", 0.2819, 0.5874, 0.4724], ["H", "2i", 0.3234, 0.7999, 0.09], ["H", "2i", 0.3313, 0.7916, 0.9666], ["H", "2i", 0.4314, 0.528, 0.6412], ["H", "2i", 0.4047, 0.3641, 0.8049], ["H", "2i", 0.4943, 0.4451, 0.1772], ["B", "2i", 0.1, 0.6567, 0.229], ["B", "2i", 0.2145, 0.7696, 0.4235], ["B", "2i", 0.2116, 0.1884, 0.2727], ["B", "2i", 0.3264, 0.9531, 0.2982], ["B", "2i", 0.4336, 0.8243, 0.7721], ["O", "2i", 0.0012, 0.4754, 0.8594], ["O", "2i", 0.0603, 0.1175, 0.1736], ["O", "2i", 0.0722, 0.8404, 0.493], ["O", "2i", 0.0852, 0.6351, 0.329], ["O", "2i", 0.1566, 0.3146, 0.3504], ["O", "2i", 0.191, 0.1886, 0.9788], ["O", "2i", 0.2097, 0.8029, 0.2099], ["O", "2i", 0.2052, 0.0634, 0.3267], ["O", "2i", 0.2343, 0.1391, 0.7065], ["O", "2i", 0.2504, 0.7648, 0.8198], ["O", "2i", 0.3223, 0.4272, 0.6], ["O", "2i", 0.3342, 0.7056, 0.4838], ["O", "2i", 0.3694, 0.9057, 0.3926], ["O", "2i", 0.388, 0.7645, 0.0249], ["O", "2i", 0.4306, 0.2612, 0.239], ["O", "2i", 0.4716, 0.9645, 0.7413], ["O", "2i", 0.4816, 0.4675, 0.8583]], "relaxed_in": "BLYP", "starting_structure": "a measured one from the Crystallography Open Database", "before_relaxation": {"space_group": "P-1", "cell": {"a": 6.678, "b": 8.816, "c": 12.87, "alpha": 104.98, "beta": 90.36, "gamma": 109.05}, "sites": [["Na", "2i", 0.2438, 0.4774, 0.0015], ["Ca", "2i", 0.3042, 0.1422, 0.5256], ["H", "2i", 0.025, 0.807, 0.545], ["H", "2i", 0.078, 0.555, 0.842], ["H", "2i", 0.088, 0.092, 0.718], ["H", "2i", 0.113, 0.12, 0.931], ["H", "2i", 0.122, 0.134, 0.127], ["H", "2i", 0.128, 0.379, 0.331], ["H", "2i", 0.147, 0.811, 0.813], ["H", "2i", 0.229, 0.439, 0.627], ["H", "2i", 0.285, 0.086, 0.73], ["H", "2i", 0.294, 0.192, 0.973], ["H", "2i", 0.302, 0.603, 0.478], ["H", "2i", 0.336, 0.798, 0.078], ["H", "2i", 0.338, 0.809, 0.979], ["H", "2i", 0.418, 0.513, 0.634], ["H", "2i", 0.421, 0.392, 0.816], ["H", "2i", 0.487, 0.445, 0.165], ["B", "2i", 0.1005, 0.6536, 0.23], ["B", "2i", 0.2166, 0.7656, 0.4263], ["B", "2i", 0.2179, 0.1891, 0.276], ["B", "2i", 0.3315, 0.9494, 0.2998], ["B", "2i", 0.4276, 0.8263, 0.7697], ["O", "2i", 0.0025, 0.4776, 0.8597], ["O", "2i", 0.0631, 0.1132, 0.1772], ["O", "2i", 0.0735, 0.842, 0.4932], ["O", "2i", 0.0888, 0.6299, 0.3308], ["O", "2i", 0.1639, 0.3183, 0.3531], ["O", "2i", 0.185, 0.1925, 0.9794], ["O", "2i", 0.2071, 0.8015, 0.211], ["O", "2i", 0.216, 0.065, 0.3323], ["O", "2i", 0.224, 0.1462, 0.7106], ["O", "2i", 0.2405, 0.7617, 0.813], ["O", "2i", 0.3302, 0.4293, 0.6021], ["O", "2i", 0.3317, 0.7008, 0.4915], ["O", "2i", 0.3792, 0.8976, 0.3934], ["O", "2i", 0.3893, 0.7748, 0.0235], ["O", "2i", 0.4333, 0.2591, 0.2398], ["O", "2i", 0.4664, 0.9711, 0.7424], ["O", "2i", 0.487, 0.4707, 0.8586]]}}, "measured": ["Measured at an unlisted temperature: a = 6.678 Å, b = 8.816 Å, c = 12.870 Å, α = 104.98°, β = 90.36° and γ = 109.05° (Ghose et al., American Mineralogist 63, 160, 1978; COD 9000600). The relaxed volume is 6.0% larger. In the measured cell, the relaxed fractional coordinates put every atom but H within 0.12 Å of its measured place, and every H within 0.29 Å. A measured place of H is often rough, above all where it was found with X-rays, which hardly see H and put it too near the atom that it is bonded to."], "notes_on_the_results": {"notes": ["Relaxed NaCaB₅O₆(OH)₆·5H₂O: space group P-1, 80 atoms in the primitive cell, 9.12 Å³ per atom, 1.84 g/cm³", "Neighbours: Na has 6 O at 2.39 to 2.55 Å [NaO₆ octahedron, angles 83 to 106°]. Ca has 8 O at 2.40 to 2.69 Å. H1, H14 and H15 have 1 O at 0.98 Å, and face 1 O at 2.01 to 2.05 Å (O–H···O 157 to 174°). H2, H3, H4, H5, H8, H10, H12, H13 and H16 have 1 O at 0.98 to 0.99 Å, and face 1 O at 1.76 to 1.95 Å (O–H···O 155 to 176°). H6 and H11 have 1 O at 0.97 Å, and face 1 O at 2.27 to 2.42 Å (O–H···O 149 to 153°). H7 and H9 have 1 O at 0.99 to 1.01 Å, and face 1 O at 1.67 to 1.74 Å (O–H···O 168 to 169°). B1 and B5 have 3 O at 1.36 to 1.40 Å. B2, B3 and B4 have 4 O at 1.47 to 1.53 Å. O1 has 1 H at 0.99 Å, 1 B at 1.40 Å and 2 Na at 2.50 and 2.55 Å. O2, O5 and O10 have 1 H at 0.97 to 1.01 Å and 1 B at 1.40 to 1.51 Å. O3 has 1 H at 0.98 Å, 1 B at 1.52 Å and 2 Ca at 2.55 and 2.63 Å. O4, O7, O15 and O16 have 2 B at 1.36 to 1.53 Å (120 to 123° apart). O6 and O14 have 2 H at 0.98 to 0.99 Å (106 to 109° apart) and 1 Na at 2.39 to 2.42 Å. O8 has 2 B at 1.47 and 1.48 Å (123° apart) and 1 Ca at 2.52 Å. O9 and O11 have 2 H at 0.98 to 0.99 Å (105 to 107° apart) and 1 Ca at 2.46 to 2.47 Å. O12 has 1 H at 0.97 Å, 1 B at 1.48 Å and 1 Ca at 2.40 Å. O13 has 2 B at 1.47 Å (122° apart) and 2 Ca at 2.53 and 2.69 Å. O17 has 2 H at 0.98 Å (106° apart) and 2 Na at 2.45 and 2.49 Å (Na–O–Na 86°). The shortest Na–Na distance is 3.36 Å and Ca–Ca 4.00 Å.", "The strongest bonds, judged by their lengths, form layers, and the shortest contact between those is H–O at 1.78 Å. Between atoms other than H it is O–O at 2.77 Å.", "DFT ends in this structure both from the starting structure and from a learned potential's guess.", "Formation energy: −1.637 eV per atom, from bcc Na (space group Im-3m), fcc Ca (space group Fm-3m), H₂ molecules, α-rhombohedral B (space group R-3m) and O₂ molecules.", "Magnetism: no moments survive from a start with parallel spins.", "Band gap (BLYP): 4.94 eV, indirect, from the zone-boundary point k = (0, 0.5, −0.5) to Γ. The least direct gap is 4.95 eV, at Γ. Here k is in the reciprocal axes of the conventional cell."]}, "run_times": {"this_calculation": ["The learned potential PET-MAD, first guess at the structure, which DFT may not use (80 atoms): 41 s on 4 vCPUs (AMD EPYC).", "BLYP single point, 2 runs (80 atoms, 18 k-points, spin-polarised): 23 to 24 s each on 16 vCPUs (AMD EPYC).", "BLYP relaxation, 4 runs (80 atoms): from 10 s (12 k-points, 5 steps) to 46 s (18 k-points, 12 steps) on 16 vCPUs, summing to 2.1 min.", "BLYP single point with band energies, 2 runs (80 atoms, 18 k-points): 26 s (bands at 36 k-points) and 41 s (bands at 94 k-points) on 16 vCPUs.", "Together these used 66 vCPU-minutes."]}}